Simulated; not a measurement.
{"formula": "Rb3Y3NpSe8", "space_group": "R-3m", "property": "relaxed structure and formation energy", "method": {"name": "r²SCAN+rVV10", "program": "dft", "known_error": "On compounds of Pa to Cm in our tests, with or without rVV10, it missed over 50 measured formation enthalpies by 0.07 to 0.08 eV per atom and 147 volumes by 2.2% on average."}, "notes": ["A learned potential took the relaxation's first steps, and DFT finished it. No distortion of lower symmetry was looked for, except any that an order of spins or orbitals brings, so the crystal may be unstable against one.", "The values with spin–orbit coupling rest on a further run, with no atom moved and the spins started along c. All the others leave it out. With Pa to Cm we haven't tested the coupling's effect on the formation energy against measurement, and it can differ much between functionals and between programs.", "The hull is built from a list of measured and predicted phases of these elements, in the same method. Most of those were relaxed by a learned potential and then loosely by DFT, which in a few left the potential's cell as it was.", "In our tests the cohesive energies of 22 transition metals missed by 0.4 eV per atom on average, and a compound carries its elements' errors in proportion.", "In our tests the cohesive energies of Th to Cm missed by up to 1 eV per atom.", "A label such as Se1 counts that element's sites, in the structure's order.", "The formation energy is relative to bcc Rb, hcp Y (ferromagnetic in r²SCAN+rVV10, unlike the real metal; the moments lower that metal by about 40 meV per Y atom), α-Np and trigonal Se.", "Our list of phases has no other structure of this formula, so none was compared.", "A partly filled 5f shell has several states in r²SCAN, and a calculation can end in one that is up to 0.1 eV per atom above the lowest, with another gap and another ranking of the magnetic orders.", "The moments on neptunium are the spins alone, without the orbital moment, which opposes the spin and is usually as large or larger. The real moments on neptunium, and their order, may be quite different, or they may vanish.", "Neptunium has no stable isotope, so this crystal is radioactive.", "With spin–orbit coupling a gap in r²SCAN+rVV10 is usually too narrow, so it needn't be nearer the real one than the gap without.", "r²SCAN+rVV10 can choose the wrong magnetic order, or give one to a crystal that really has none."], "caution": "Some of these results are doubtful; see the notes after them.", "values": {"formation_energy_eV_per_atom": -1.954, "energy_above_hull_meV_per_atom": 9, "cohesive_energy_eV_per_atom": 4.76, "band_gap_eV": 1.46, "gap_is_direct": false, "least_direct_gap_eV": 1.57, "density_g_per_cm3": 4.81, "volume_Å3_per_atom": 32.05, "magnetic_order": "antiferromagnetic", "kind_of_order_is_decided_in_this_method": true, "net_moment_μB_per_formula_unit": 0.0, "formation_energy_with_spin_orbit_eV_per_atom": -1.951, "band_gap_with_spin_orbit_eV": 1.26, "dimensions_of_bonding": 3, "is_polar": false, "nearest_neighbours_Å": {"Np–Se": 2.84, "Y–Se": 2.87, "Rb–Se": 3.42}, "neighbours": {"Rb": "6 Se at 3.42 Å", "Y": "6 Se at 2.87 Å [YSe₆ octahedron, angles 86 to 94°]", "Np": "6 Se at 2.84 Å [NpSe₆ octahedron]", "Se1": "3 Y at 2.87 Å and 3 Rb at 3.42 Å", "Se2": "1 Np at 2.84 Å, 2 Y at 2.87 Å and 2 Rb at 3.42 Å"}, "lowest_mixture_of_other_formulas": [{"formula": "RbYSe2", "space_group": "R-3m", "share_of_atoms": 0.8, "formation_energy_eV_per_atom": -2.043, "structure_is_by_analogy": true}, {"formula": "NpSe2", "space_group": "Pbcm", "share_of_atoms": 0.2, "formation_energy_eV_per_atom": -1.643, "structure_is_by_analogy": true}], "energy_above_that_mixture_meV_per_atom": 9}, "structure": {"cell": {"a": 8.327, "c": 24.018}, "sites": [["Rb", "9d", 0.5, 0, 0.5], ["Y", "9e", 0.5, 0, 0], ["Np", "3a", 0, 0, 0], ["Se", "6c", 0, 0, 0.2679], ["Se", "18h", 0.1651, 0.8349, 0.0648]], "relaxed_in": "r²SCAN+rVV10", "before_relaxation": {"source": "a calculated one from the Alexandria database", "space_group": "R-3m", "cell": {"a": 8.408, "c": 24.421}, "sites": [["Rb", "9d", 0.5, 0, 0.5], ["Y", "9e", 0.5, 0, 0], ["Np", "3a", 0, 0, 0], ["Se", "6c", 0, 0, 0.2684], ["Se", "18h", 0.1646, 0.8354, 0.0637]]}}, "notes_on_the_results": {"notes": ["Through its 6 Se, Y shares edges with 4 Y and 2 Np. Through its 6 Se, Np shares edges with 6 Y. That count leaves out Rb.", "The relaxed crystal is itself among the listed phases, one from Alexandria.", "Its gap is called direct or indirect in the zone of the magnetic cell, which is twice as large as the crystal's primitive cell and folds its bands. r²SCAN puts the filled 5f levels of neptunium too high and the empty ones too low, so the real gap may be much wider than r²SCAN's.", "Its band edges weren't searched for again with spin–orbit coupling, so its gap with that may be too wide."]}, "run_times": {"relaxation_and_ground_state": ["The learned potential PET-OMat, first guess at the structure, which DFT may not use (15 atoms): 10 s on 4 vCPUs (AMD EPYC).", "r²SCAN+rVV10 single point, 2 runs (15 atoms, 25 k-points, spin-polarised): 56 s (light settings) and 96 s on 4 vCPUs (Intel Xeon).", "r²SCAN+rVV10 single point, 11 runs (spin-polarised): from 17 s (30 atoms, 49 k-points, light settings) to 3.9 min (30 atoms, 48 k-points) on 16 vCPUs, summing to 18 min.", "r²SCAN+rVV10 relaxation, 3 runs (spin-polarised): from 2.1 min (15 atoms, 108 k-points, 6 steps) to 4.1 min (30 atoms, 12 k-points, 4 steps) on 16 vCPUs (Intel Xeon), summing to 9.6 min.", "r²SCAN+rVV10 single point with band energies, 3 runs (30 atoms, spin-polarised): from 2.7 min (8 k-points, bands at 14 k-points) to 4.9 min (48 k-points, bands at 50 k-points) on 16 vCPUs (Intel Xeon), summing to 11 min.", "r²SCAN+rVV10+SOC single point with band energies (30 atoms, 8 k-points, bands at 14 k-points): 26 min on 16 vCPUs (Intel Xeon).", "Together these used 18 vCPU-hours."]}}